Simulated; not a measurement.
{"formula": "HfTiCo2Sb2", "space_group": "Pm", "property": "Mössbauer parameters", "of": {"nucleus": "121Sb"}, "method": {"name": "r²SCAN", "program": "dft", "known_error": "In our tests its isomer shifts missed 16 measured ones by 0.5 mm/s on average, and its quadrupole couplings missed 83 measured ones of various elements, three of them Sb's, by 10% in the median."}, "notes": ["The parameters are for atoms at rest. Velocities are for the γ ray of 37.13 keV. The coupling is eQVzz, for the ground level's tabulated quadrupole moment Q of −543 mb (Stone, IAEA, INDC(NDS)-0833, 2021). A site's number counts its element's sites in the structure's order.", "The isomer shift is against InSb, from the density at the nucleus by a straight line that is fitted to the measured shifts of 16 sites. In our tests that line put InSb itself at +0.47 mm/s, and not at zero. How well it ranks similar crystals hasn't been tested.", "Spin–orbit coupling is left out, which can move the gradients at and beside Hf and Sb. In our tests it moved some heavy elements' by next to nothing, and Bi's in Bi₂Se₃ by over half.", "The remaining notes are on the crystal's structure and ground state.", "r²SCAN puts the magnetic metals Cr, Fe and Co too low in energy beside many of their compounds, so one that has been made can seem unstable, most of all where that element is among its competing phases.", "The gap in r²SCAN is typically 20 to 30% too narrow, by our tests."], "structure": {"cell": {"a": 8.407, "b": 4.205, "c": 12.608, "beta": 109.46}, "sites": [["Hf", "1a", 0, 0, 0], ["Hf", "1a", 0.2498, 0, 0.4984], ["Hf", "1a", 0.502, 0, 0.0013], ["Hf", "1b", 0.1242, 0.5, 0.7482], ["Ti", "1a", 0.7509, 0, 0.5003], ["Ti", "1b", 0.376, 0.5, 0.2514], ["Ti", "1b", 0.6269, 0.5, 0.7504], ["Ti", "1b", 0.8761, 0.5, 0.2501], ["Co", "1a", 0.0563, 0, 0.6211], ["Co", "1a", 0.3161, 0, 0.1292], ["Co", "1a", 0.5669, 0, 0.625], ["Co", "1a", 0.8148, 0, 0.1298], ["Co", "1b", 0.1873, 0.5, 0.3711], ["Co", "1b", 0.4418, 0.5, 0.873], ["Co", "1b", 0.687, 0.5, 0.3752], ["Co", "1b", 0.9326, 0.5, 0.8732], ["Sb", "1a", 0.1258, 0, 0.2498], ["Sb", "1a", 0.3797, 0, 0.7485], ["Sb", "1a", 0.6273, 0, 0.254], ["Sb", "1a", 0.8704, 0, 0.7476], ["Sb", "1b", 0.2521, 0.5, 0.0025], ["Sb", "1b", 0.505, 0.5, 0.5001], ["Sb", "1b", 0.7515, 0.5, 0.0019], ["Sb", "1b", 0.9942, 0.5, 0.4957]], "relaxed_in": "r²SCAN", "starting_structure": "a calculated one from the Open Quantum Materials Database"}, "values": {"sites": {"Sb1": {"isomer_shift_mm_per_s": 3.09, "quadrupole_coupling_mm_per_s": 1.35, "Vzz_1e21_V_per_m2": -3.08, "asymmetry": 0.06, "Vzz_axis": "at 56° to its shortest bond (to Co)"}, "Sb2": {"isomer_shift_mm_per_s": 3.06, "quadrupole_coupling_mm_per_s": -1.3, "Vzz_1e21_V_per_m2": 2.96, "asymmetry": 0.61, "Vzz_axis": "towards a neighbouring Co"}, "Sb3": {"isomer_shift_mm_per_s": 3.0, "quadrupole_coupling_mm_per_s": 0.67, "Vzz_1e21_V_per_m2": -1.54, "asymmetry": 0.65, "Vzz_axis": "at 56° to its shortest bond (to Co)"}, "Sb4": {"isomer_shift_mm_per_s": 3.11, "quadrupole_coupling_mm_per_s": 1.11, "Vzz_1e21_V_per_m2": -2.53, "asymmetry": 0.07, "Vzz_axis": "towards a neighbouring Co"}, "Sb5": {"isomer_shift_mm_per_s": 3.03, "quadrupole_coupling_mm_per_s": 1.1, "Vzz_1e21_V_per_m2": -2.5, "asymmetry": 0.59, "Vzz_axis": "along b"}, "Sb6": {"isomer_shift_mm_per_s": 2.99, "quadrupole_coupling_mm_per_s": -1.16, "Vzz_1e21_V_per_m2": 2.64, "asymmetry": 0.44, "Vzz_axis": "at 88° to its shortest bond (to Co)"}, "Sb7": {"isomer_shift_mm_per_s": 3.1, "quadrupole_coupling_mm_per_s": -1.23, "Vzz_1e21_V_per_m2": 2.8, "asymmetry": 0.64, "Vzz_axis": "at 53° to its shortest bond (to Co)"}, "Sb8": {"isomer_shift_mm_per_s": 3.06, "quadrupole_coupling_mm_per_s": 0.93, "Vzz_1e21_V_per_m2": -2.13, "asymmetry": 0.59, "Vzz_axis": "towards a neighbouring Co"}}, "mean_isomer_shift_mm_per_s": 3.05}, "ground_state": {"method": "r²SCAN", "program": "dft", "energy_above_hull_meV_per_atom": 9, "magnetic_order": "none"}, "notes_on_the_results": {"notes": ["By Löwdin's projections, Sb1's valence shell holds 1.50 s and 3.80 p electrons, of which the p orbital along the axis of Vzz holds 1.26 electrons, and the two across it 1.27 each on average; Sb2's valence shell holds 1.47 s and 3.76 p electrons, of which the p orbital along the axis of Vzz holds 1.25 electrons, and the two across it 1.26 each on average; Sb7's valence shell holds 1.46 s and 3.75 p electrons, of which the p orbital along the axis of Vzz holds 1.26 electrons, and the two across it 1.25 each on average. These counts move charge from anions to cations, so they compare only between sites with like neighbours, and to about 0.03 electron. In our tests an imbalance of under 0.2 electron followed the gradient poorly. In a few test crystals an s electron was worth about −19 mm/s of shift, and a p electron +1."]}, "run_times": {"this_property": ["r²SCAN single point with electric field gradients (24 atoms, 120 k-points): 86 s on 16 vCPUs (AMD EPYC).", "r²SCAN single point (24 atoms, 120 k-points): 1.7 min on 16 vCPUs (AMD EPYC).", "Together these used 51 vCPU-minutes."]}}